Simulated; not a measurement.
{"formula": "Sr3Ca2(PO4)3F", "space_group": "P1", "property": "Bader charges", "method": {"name": "r²SCAN, with Bader's analysis of the density", "program": "our DFT code", "known_error": "In our tests on over 100 crystals, our DFT code's and VASP's mean charges of an element differed by 0.01 e in the median, and by about 0.3 e at most, in perchlorates, where our DFT code's match a calculation with all the electrons."}, "notes": ["A Bader charge is not an oxidation state: in a salt it's usually smaller, and in an alloy it also counts how the atoms share the space.", "Our own script averages the atoms' charges, and gives any maximum of the density on a bond between two like atoms of a non-metal or metalloid to those atoms.", "The remaining notes are on the crystal's structure and ground state.", "The gap in r²SCAN is typically 20 to 30% too narrow, by our tests."], "values": {"mean_charges_e": {"Sr": 1.68, "Ca": 1.67, "P": 3.86, "O": -1.59, "F": -0.86}, "mean_basin_volumes_Å3": {"Sr": 16.3, "Ca": 12.2, "P": 2.8, "O": 15.3, "F": 17.5}}, "structure": {"cell": {"a": 7.127, "b": 9.553, "c": 9.577, "alpha": 119.84, "beta": 90.12, "gamma": 90.12}, "sites": [["Sr", "1a", 0, 0, 0], ["Sr", "1a", -0.002, 0.7781, 0.2656], ["Sr", "1a", 0.2501, 0.3508, 0.92], ["Sr", "1a", 0.4962, 0.0334, 0.4917], ["Sr", "1a", 0.7506, 0.6848, 0.5826], ["Sr", "1a", 1.0061, 0.2757, 0.4914], ["Ca", "1a", 0.2522, 0.6954, 0.5829], ["Ca", "1a", 0.5054, 0.2616, 0.2432], ["Ca", "1a", 0.5008, 0.7635, 0.994], ["Ca", "1a", 0.7469, 0.3535, 0.9189], ["P", "1a", -0.0004, 0.0522, 0.6542], ["P", "1a", 0.005, 0.6193, 0.8806], ["P", "1a", 0.0064, 0.3863, 0.2226], ["P", "1a", 0.5064, 0.4157, 0.6178], ["P", "1a", 0.504, 0.9861, 0.8508], ["P", "1a", 0.5019, 0.6465, 0.2801], ["O", "1a", 0.0198, 0.6769, 0.7566], ["O", "1a", 0.0149, 0.869, 0.5892], ["O", "1a", 0.0248, 0.5103, 0.4036], ["O", "1a", 0.1804, 0.1174, 0.6188], ["O", "1a", 0.1857, 0.2828, 0.1603], ["O", "1a", 0.1832, 0.6658, 0.9867], ["O", "1a", 0.3284, 0.7566, 0.33], ["O", "1a", 0.3489, 0.3248, 0.4947], ["O", "1a", 0.3318, 0.9356, 0.9125], ["O", "1a", 0.4872, 0.9054, 0.6659], ["O", "1a", 0.471, 0.5995, 0.7086], ["O", "1a", 0.4881, 0.5436, 0.3636], ["O", "1a", 0.519, 0.1717, 0.9325], ["O", "1a", 0.5203, 0.3526, 0.7376], ["O", "1a", 0.5144, 0.5408, 0.0955], ["O", "1a", 0.6864, 0.3828, 0.5182], ["O", "1a", 0.6777, 0.9141, 0.8879], ["O", "1a", 0.6766, 0.7552, 0.3469], ["O", "1a", 0.8352, 0.0873, 0.572], ["O", "1a", 0.8383, 0.2729, 0.1941], ["O", "1a", 0.8341, 0.6983, 0.9914], ["O", "1a", 0.9708, 0.1429, 0.8384], ["O", "1a", 0.9821, 0.434, 0.7945], ["O", "1a", 0.9772, 0.4742, 0.1255], ["F", "1a", 0.0531, 0.0189, 0.256], ["F", "1a", 0.5343, 0.0112, 0.2254]], "relaxed_in": "r²SCAN", "starting_structure": "a calculated one from the Materials Project"}, "ground_state": {"method": "r²SCAN", "program": "our DFT code", "energy_above_hull_meV_per_atom": 4, "magnetic_order": "none"}, "run_times": {"this_property": ["Our DFT code, r²SCAN single point with Bader charges (42 atoms, 80 k-points): 63 s on 16 vCPUs (AMD EPYC)."]}}